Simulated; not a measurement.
{"formula": "C8H12N2O8Zn", "space_group": "P2_1/c", "property": "band gap", "method": {"name": "HSE06, without phonons or spin–orbit coupling, but for the values that name the coupling", "program": "dft", "known_error": "In our tests on 150 semiconductors to which it gave 1 to 4 eV, HSE06 missed the measured gap by 0.3 eV on average, and was up to about 1 eV too narrow in ionic ones."}, "notes": ["Coordinates of k are in the reciprocal axes of the conventional cell."], "values": {"band_gap_eV": 3.1, "gap_type": "direct", "valence_top_at": "zone-boundary point k = (0.5, 0, −1)", "conduction_bottom_at": "zone-boundary point k = (0.5, 0, −1)", "least_direct_gap_eV": 3.1, "band_gap_with_spin_orbit_eV": 3.1}, "structure": {"cell": {"a": 7.082, "b": 11.042, "c": 10.085, "beta": 134.88}, "sites": [["N", "4e", 0.3166, 0.003, 0.0114], ["H", "4e", 0.1271, 0.1451, 0.2611], ["H", "4e", 0.1448, 0.7095, 0.6802], ["H", "4e", 0.2636, 0.6073, 0.8275], ["H", "4e", 0.2869, 0.1872, 0.9604], ["H", "4e", 0.3781, 0.1289, 0.2952], ["H", "4e", 0.3807, 0.6818, 0.5615], ["Zn", "2a", 0, 0, 0], ["C", "4e", 0.0069, 0.072, 0.4377], ["C", "4e", 0.1309, 0.5482, 0.005], ["C", "4e", 0.3815, 0.1034, 0.977], ["C", "4e", 0.4351, 0.6004, 0.5349], ["O", "4e", 0.0145, 0.159, 0.362], ["O", "4e", 0.1843, 0.1413, 0.1957], ["O", "4e", 0.2265, 0.6282, 0.7161], ["O", "4e", 0.2882, 0.6066, 0.0109]], "relaxed_in": "r²SCAN+rVV10", "starting_structure": "a measured one from the Crystallography Open Database"}, "ground_state": {"method": "r²SCAN+rVV10", "program": "dft", "energy_above_hull_meV_per_atom": 201, "band_gap_eV": 1.95, "magnetic_order": "none"}, "notes_on_the_results": {"notes": ["The conduction bands are as low at a point near k = (0.13, 0.06, −0.5), to within 0.01 eV.", "Spin–orbit coupling doesn't change the gap in r²SCAN on this structure, and so is taken not to change HSE06's.", "The remaining notes are on the crystal's structure and ground state.", "Its volume ends 5% smaller than in the measured structure from which it began. The calculation leaves out thermal and zero-point expansion."]}, "run_times": {"this_property": ["HSE06 single point with band energies (62 atoms, 18 k-points, bands at 8 k-points): 55 s on 32 vCPUs (AMD EPYC).", "r²SCAN single point, 2 runs (62 atoms): 9 s (16 k-points) and 20 s (72 k-points) on 16 vCPUs (AMD EPYC).", "r²SCAN single point with band energies, 2 runs (62 atoms, 16 k-points): 20 s (bands at 37 k-points) and 30 s (bands at 57 k-points) on 16 vCPUs (AMD EPYC).", "r²SCAN+SOC single point with band energies (62 atoms, 16 k-points, with a search for the band edges over many further k-points): 31 s on 16 vCPUs (AMD EPYC).", "Together these used 59 vCPU-minutes.", "Of these, the runs added for a study of the band edges with spin–orbit coupling (methods run: r²SCAN, r²SCAN+SOC) used 29 vCPU-minutes.", "A calculation may also rest on runs that weren't added for it."]}}